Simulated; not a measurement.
{"material": "amorphous Ho₀.₇Ti₀.₃O₁.₂N₀.₃ on GaN", "family": "amorphous insulators on GaN and silicon carbide", "design": {"channel": "GaN", "host": "Ho", "guest": "Ti", "share": 0.3, "nitrogen": 0.2}, "what": "one periodic stack of amorphous Ho₀.₇Ti₀.₃O₁.₂N₀.₃ and GaN(0001), with two interfaces", "formula": "Ga120Ho30Ti13H18N134O59", "method": "Quenched from the melt with the learned potential PET-MAD, and partly relaxed in r²SCAN (our DFT code) with the channel's inner planes held. The barriers use this stack's line-up, HSE06 edges for the channel, and dielectric-dependent PBE0 edges for the vibrating glass. The channel is two mirrored halves, whose backs are capped with hydrogen and face each other across a gap.", "check_against_measurements": {"summary": "Barriers for holes were compared with 18 photoemission values from three groups, mostly of simple oxides on GaN. A change of insulator within one group's values was 0.63 eV off, against 1.03 eV for predicting no change, but among the metal oxides alone it was hardly better than predicting no change. Barriers for electrons failed the same check (1.6 eV off, no better than no change), and oxynitrides, the interface's own dipole and the other properties are unchecked.", "properties": {"barrier for holes": {"bar": "missed, with an error in a change of 0.63 eV, where 0.5 was allowed and predicting no change gives 1.03", "least_change_taken_as_resolved": "0.65 eV"}}, "failed": {"barrier for electrons": "an error in a change of 1.63 eV, against a bar of 0.50 and 1.60 for predicting no change"}}, "known_limit": "Against 12 measured cases on GaN and SiC, ten of this method's conduction edges were within about 0.8 eV, as often high as low. MgO's was about 3 eV too low, and that of an oxide of Al and Ti 1.5 eV too high. So a change in the barrier for electrons between insulators was no better than predicting none. Where our DFT code holds a lanthanide's 4f shell in the core, it uses pslibrary's PAW files with an added f projector. That projector was set by agreement with VASP, so a repeat in VASP isn't wholly independent.", "caveats": ["The learned potential treated Ho as Y. DFT has Ho with its 4f shell in the core, so the edges leave out any 4f levels.", "By our own rule, a cell is partly crystallised if its cations' strongest Bragg peak is over half a perfect crystal's. Glassy ones have 0.15 to 0.4 of it, and some lie between.", "The hybrid's gaps of these glasses can miss those of real films by about 2 eV either way. Silica's is 9.9 eV against a measured 8.9 (Afanas'ev and Stesmans, 2000), and MgO's barriers on GaN are 2.3 eV for holes and 0.1 for electrons, against a measured 1.2 and 2.8 (Supardan and colleagues, 2019)."], "quench_ps": 13.8, "partly_crystallised": false, "strongest_bragg_peak_of_the_cations": 0.335, "barriers_ev": {"electrons": 1.596, "holes": -0.457}, "r2scan_gap_at_one_k_point_ev": 1.397, "largest_force_left_ev_angstrom": 0.059, "structure_from_learned_potential": {"lattice_angstrom": [[9.567, 5.524, 0.0], [-9.567, 5.524, 0.0], [0.0, 0.0, 46.12]], "sites_fractional": [["Ga", 0.0042, 0.5053, 0.6086], ["Ga", 0.1683, 0.8376, 0.6091], ["Ga", 0.9997, 0.9997, 0.6078], ["Ga", 0.1713, 0.3402, 0.6083], ["Ga", 0.3338, 0.6712, 0.6109], ["Ga", 0.3361, 0.1743, 0.6095], ["Ga", 0.5009, 0.5039, 0.6101], ["Ga", 0.6719, 0.8368, 0.609], ["Ga", 0.4983, 0.0006, 0.6066], ["Ga", 0.6677, 0.3369, 0.6084], ["Ga", 0.8356, 0.6683, 0.6073], ["Ga", 0.8325, 0.1688, 0.6038], ["N", 0.171, 0.6723, 0.5947], ["N", 0.333, 0.0056, 0.5952], ["N", 0.1663, 0.1697, 0.5952], ["N", 0.3363, 0.5066, 0.5953], ["N", 0.5022, 0.834, 0.5955], ["N", 0.5017, 0.3391, 0.5947], ["N", 0.6672, 0.6678, 0.5948], ["N", 0.8343, 0.0011, 0.5935], ["N", 0.664, 0.1681, 0.5931], ["N", 0.8364, 0.5014, 0.5943], ["N", 0.003, 0.8362, 0.594], ["N", 0.0035, 0.3383, 0.5945], ["Ga", 0.1678, 0.6676, 0.5524], ["Ga", 0.3327, 0.0009, 0.5523], ["Ga", 0.1667, 0.167, 0.5524], ["Ga", 0.3344, 0.5015, 0.5526], ["Ga", 0.5002, 0.8326, 0.5525], ["Ga", 0.5002, 0.3344, 0.5524], ["Ga", 0.6662, 0.6663, 0.5524], ["Ga", 0.8332, 0.9989, 0.5514], ["Ga", 0.6656, 0.1671, 0.5512], ["Ga", 0.8338, 0.4999, 0.5521], ["Ga", 0.0007, 0.8337, 0.5519], ["Ga", 0.0015, 0.3351, 0.5518], ["N", 0.0, 0.5, 0.5382], ["N", 0.1667, 0.8333, 0.5382], ["N", 0.0, 0.0, 0.5382], ["N", 0.1667, 0.3333, 0.5382], ["N", 0.3333, 0.6667, 0.5382], ["N", 0.3333, 0.1667, 0.5382], ["N", 0.5, 0.5, 0.5382], ["N", 0.6667, 0.8333, 0.5382], ["N", 0.5, 0.0, 0.5382], ["N", 0.6667, 0.3333, 0.5382], ["N", 0.8333, 0.6667, 0.5382], ["N", 0.8333, 0.1667, 0.5382], ["Ga", 0.0, 0.5, 0.4957], ["Ga", 0.1667, 0.8333, 0.4957], ["Ga", 0.0, 0.0, 0.4957], ["Ga", 0.1667, 0.3333, 0.4957], ["Ga", 0.3333, 0.6667, 0.4957], ["Ga", 0.3333, 0.1667, 0.4957], ["Ga", 0.5, 0.5, 0.4957], ["Ga", 0.6667, 0.8333, 0.4957], ["Ga", 0.5, 0.0, 0.4957], ["Ga", 0.6667, 0.3333, 0.4957], ["Ga", 0.8333, 0.6667, 0.4957], ["Ga", 0.8333, 0.1667, 0.4957], ["N", 0.1667, 0.6667, 0.4819], ["N", 0.3333, 1.0, 0.4819], ["N", 0.1667, 0.1667, 0.4819], ["N", 0.3333, 0.5, 0.4819], ["N", 0.5, 0.8333, 0.4819], ["N", 0.5, 0.3333, 0.4819], ["N", 0.6667, 0.6667, 0.4819], ["N", 0.8333, 1.0, 0.4819], ["N", 0.6667, 0.1667, 0.4819], ["N", 0.8333, 0.5, 0.4819], ["N", 0.0, 0.8333, 0.4819], ["N", 1.0, 0.3333, 0.4819], ["Ga", 0.1667, 0.6667, 0.4394], ["Ga", 0.3333, 1.0, 0.4394], ["Ga", 0.1667, 0.1667, 0.4394], ["Ga", 0.3333, 0.5, 0.4394], ["Ga", 0.5, 0.8333, 0.4394], ["Ga", 0.5, 0.3333, 0.4394], ["Ga", 0.6667, 0.6667, 0.4394], ["Ga", 0.8333, 1.0, 0.4394], ["Ga", 0.6667, 0.1667, 0.4394], ["Ga", 0.8333, 0.5, 0.4394], ["Ga", 0.0, 0.8333, 0.4394], ["Ga", 1.0, 0.3333, 0.4394], ["N", 0.0, 0.5, 0.4255], ["N", 0.1667, 0.8333, 0.4255], ["N", 0.0, 0.0, 0.4255], ["N", 0.1667, 0.3333, 0.4255], ["N", 0.3333, 0.6667, 0.4255], ["N", 0.3333, 0.1667, 0.4255], ["N", 0.5, 0.5, 0.4255], ["N", 0.6667, 0.8333, 0.4255], ["N", 0.5, 0.0, 0.4255], ["N", 0.6667, 0.3333, 0.4255], ["N", 0.8333, 0.6667, 0.4255], ["N", 0.8333, 0.1667, 0.4255], ["Ga", 0.0, 0.5, 0.3831], ["Ga", 0.1667, 0.8333, 0.3831], ["Ga", 0.0, 0.0, 0.3831], ["Ga", 0.1667, 0.3333, 0.3831], ["Ga", 0.3333, 0.6667, 0.3831], ["Ga", 0.3333, 0.1667, 0.3831], ["Ga", 0.5, 0.5, 0.3831], ["Ga", 0.6667, 0.8333, 0.3831], ["Ga", 0.5, 0.0, 0.3831], ["Ga", 0.6667, 0.3333, 0.3831], ["Ga", 0.8333, 0.6667, 0.3831], ["Ga", 0.8333, 0.1667, 0.3831], ["N", 0.1667, 0.6667, 0.3692], ["N", 0.3333, 1.0, 0.3692], ["N", 0.1667, 0.1667, 0.3692], ["N", 0.3333, 0.5, 0.3692], ["N", 0.5, 0.8333, 0.3692], ["N", 0.5, 0.3333, 0.3692], ["N", 0.6667, 0.6667, 0.3692], ["N", 0.8333, 1.0, 0.3692], ["N", 0.6667, 0.1667, 0.3692], ["N", 0.8333, 0.5, 0.3692], ["N", 0.0, 0.8333, 0.3692], ["N", 1.0, 0.3333, 0.3692], ["H", 0.3333, 1.0, 0.3471], ["H", 0.1667, 0.1667, 0.3471], ["H", 0.3333, 0.5, 0.3471], ["H", 0.5, 0.8333, 0.3471], ["H", 0.6667, 0.6667, 0.3471], ["H", 0.6667, 0.1667, 0.3471], ["H", 0.8333, 0.5, 0.3471], ["H", 0.0, 0.8333, 0.3471], ["H", 1.0, 0.3333, 0.3471], ["Ga", 0.9971, 0.5035, 0.998], ["Ga", 0.1657, 0.8291, 0.0019], ["Ga", 0.0017, 0.9978, 0.0075], ["Ga", 0.165, 0.3281, 0.9976], ["Ga", 0.3302, 0.6623, 0.9994], ["Ga", 0.3309, 0.1594, 0.0009], ["Ga", 0.4914, 0.489, 0.9982], ["Ga", 0.659, 0.8234, 0.9996], ["Ga", 0.4957, 0.993, 0.0012], ["Ga", 0.6651, 0.3342, 0.9984], ["Ga", 0.831, 0.666, 0.9977], ["Ga", 0.8323, 0.1652, 0.0072], ["N", 0.1646, 0.6623, 0.0145], ["N", 0.3325, 0.9955, 0.0153], ["N", 0.1657, 0.1661, 0.0146], ["N", 0.3283, 0.4937, 0.0132], ["N", 0.4971, 0.8289, 0.0143], ["N", 0.497, 0.3263, 0.014], ["N", 0.6613, 0.6585, 0.013], ["N", 0.8314, 0.9959, 0.0134], ["N", 0.6641, 0.1636, 0.0131], ["N", 0.8314, 0.5002, 0.0132], ["N", 0.9969, 0.8293, 0.0144], ["N", 0.9995, 0.3335, 0.0125], ["Ga", 0.167, 0.6656, 0.0564], ["Ga", 0.3333, 0.9997, 0.057], ["Ga", 0.1688, 0.1691, 0.0573], ["Ga", 0.3337, 0.4997, 0.0556], ["Ga", 0.4989, 0.8321, 0.0564], ["Ga", 0.5002, 0.3334, 0.056], ["Ga", 0.6657, 0.6643, 0.0555], ["Ga", 0.8315, 0.9978, 0.0579], ["Ga", 0.6643, 0.167, 0.0569], ["Ga", 0.8334, 0.5003, 0.0556], ["Ga", 0.9992, 0.8303, 0.0573], ["Ga", 0.0028, 0.3364, 0.0564], ["N", 0.0, 0.5, 0.0702], ["N", 0.1667, 0.8333, 0.0702], ["N", 0.0, 0.0, 0.0702], ["N", 0.1667, 0.3333, 0.0702], ["N", 0.3333, 0.6667, 0.0702], ["N", 0.3333, 0.1667, 0.0702], ["N", 0.5, 0.5, 0.0702], ["N", 0.6667, 0.8333, 0.0702], ["N", 0.5, 0.0, 0.0702], ["N", 0.6667, 0.3333, 0.0702], ["N", 0.8333, 0.6667, 0.0702], ["N", 0.8333, 0.1667, 0.0702], ["Ga", 0.0, 0.5, 0.1126], ["Ga", 0.1667, 0.8333, 0.1126], ["Ga", 0.0, 0.0, 0.1126], ["Ga", 0.1667, 0.3333, 0.1126], ["Ga", 0.3333, 0.6667, 0.1126], ["Ga", 0.3333, 0.1667, 0.1126], ["Ga", 0.5, 0.5, 0.1126], ["Ga", 0.6667, 0.8333, 0.1126], ["Ga", 0.5, 0.0, 0.1126], ["Ga", 0.6667, 0.3333, 0.1126], ["Ga", 0.8333, 0.6667, 0.1126], ["Ga", 0.8333, 0.1667, 0.1126], ["N", 0.1667, 0.6667, 0.1265], ["N", 0.3333, 1.0, 0.1265], ["N", 0.1667, 0.1667, 0.1265], ["N", 0.3333, 0.5, 0.1265], ["N", 0.5, 0.8333, 0.1265], ["N", 0.5, 0.3333, 0.1265], ["N", 0.6667, 0.6667, 0.1265], ["N", 0.8333, 1.0, 0.1265], ["N", 0.6667, 0.1667, 0.1265], ["N", 0.8333, 0.5, 0.1265], ["N", 0.0, 0.8333, 0.1265], ["N", 1.0, 0.3333, 0.1265], ["Ga", 0.1667, 0.6667, 0.1689], ["Ga", 0.3333, 1.0, 0.1689], ["Ga", 0.1667, 0.1667, 0.1689], ["Ga", 0.3333, 0.5, 0.1689], ["Ga", 0.5, 0.8333, 0.1689], ["Ga", 0.5, 0.3333, 0.1689], ["Ga", 0.6667, 0.6667, 0.1689], ["Ga", 0.8333, 1.0, 0.1689], ["Ga", 0.6667, 0.1667, 0.1689], ["Ga", 0.8333, 0.5, 0.1689], ["Ga", 0.0, 0.8333, 0.1689], ["Ga", 1.0, 0.3333, 0.1689], ["N", 0.0, 0.5, 0.1828], ["N", 0.1667, 0.8333, 0.1828], ["N", 0.0, 0.0, 0.1828], ["N", 0.1667, 0.3333, 0.1828], ["N", 0.3333, 0.6667, 0.1828], ["N", 0.3333, 0.1667, 0.1828], ["N", 0.5, 0.5, 0.1828], ["N", 0.6667, 0.8333, 0.1828], ["N", 0.5, 0.0, 0.1828], ["N", 0.6667, 0.3333, 0.1828], ["N", 0.8333, 0.6667, 0.1828], ["N", 0.8333, 0.1667, 0.1828], ["Ga", 0.0, 0.5, 0.2253], ["Ga", 0.1667, 0.8333, 0.2253], ["Ga", 0.0, 0.0, 0.2253], ["Ga", 0.1667, 0.3333, 0.2253], ["Ga", 0.3333, 0.6667, 0.2253], ["Ga", 0.3333, 0.1667, 0.2253], ["Ga", 0.5, 0.5, 0.2253], ["Ga", 0.6667, 0.8333, 0.2253], ["Ga", 0.5, 0.0, 0.2253], ["Ga", 0.6667, 0.3333, 0.2253], ["Ga", 0.8333, 0.6667, 0.2253], ["Ga", 0.8333, 0.1667, 0.2253], ["N", 0.1667, 0.6667, 0.2391], ["N", 0.3333, 1.0, 0.2391], ["N", 0.1667, 0.1667, 0.2391], ["N", 0.3333, 0.5, 0.2391], ["N", 0.5, 0.8333, 0.2391], ["N", 0.5, 0.3333, 0.2391], ["N", 0.6667, 0.6667, 0.2391], ["N", 0.8333, 1.0, 0.2391], ["N", 0.6667, 0.1667, 0.2391], ["N", 0.8333, 0.5, 0.2391], ["N", 0.0, 0.8333, 0.2391], ["N", 1.0, 0.3333, 0.2391], ["H", 0.3333, 1.0, 0.2612], ["H", 0.1667, 0.1667, 0.2612], ["H", 0.3333, 0.5, 0.2612], ["H", 0.5, 0.8333, 0.2612], ["H", 0.6667, 0.6667, 0.2612], ["H", 0.6667, 0.1667, 0.2612], ["H", 0.8333, 0.5, 0.2612], ["H", 0.0, 0.8333, 0.2612], ["H", 1.0, 0.3333, 0.2612], ["Ti", 0.4975, 0.8563, 0.7563], ["O", 0.5018, 0.0047, 0.6474], ["O", 0.957, 0.2739, 0.8668], ["Ho", 0.8611, 0.7471, 0.8469], ["N", 0.2966, 0.0387, 0.7792], ["O", 0.6734, 0.3374, 0.9591], ["O", 0.1645, 0.4396, 0.7562], ["O", 0.1132, 0.5633, 0.8396], ["Ho", 0.1642, 0.4915, 0.9357], ["O", 0.4633, 0.3969, 0.7755], ["Ho", 0.6665, 0.5197, 0.9338], ["N", 0.9019, 0.9625, 0.8746], ["Ho", 0.5915, 0.4728, 0.8153], ["O", 0.1534, 0.3065, 0.9578], ["Ho", 0.1394, 0.0074, 0.7226], ["O", 0.101, 0.5674, 0.8975], ["Ho", 0.8098, 0.8899, 0.9241], ["O", 0.2985, 0.8465, 0.9132], ["O", 0.306, 0.4694, 0.9022], ["Ho", 0.9867, 0.1759, 0.6697], ["O", 0.337, 0.6816, 0.6519], ["N", 0.4124, 0.6789, 0.7673], ["O", 0.1338, 0.7192, 0.7898], ["O", 0.501, 0.9384, 0.7944], ["N", 0.8515, 0.6786, 0.6482], ["Ti", 0.3154, 0.3232, 0.6729], ["Ho", 0.1716, 0.6331, 0.7496], ["O", 0.8759, 0.5432, 0.6935], ["N", 0.4676, 0.5507, 0.8447], ["O", 0.8851, 0.0334, 0.7084], ["O", 0.2305, 0.1518, 0.887], ["O", 0.4905, 0.5051, 0.6512], ["Ho", 0.533, 0.7624, 0.8187], ["Ho", 0.9524, 0.4972, 0.8037], ["Ho", 0.6507, 0.473, 0.6781], ["O", 0.5121, 0.8674, 0.7122], ["O", 0.477, 0.8337, 0.8614], ["O", 0.0109, 0.5221, 0.9587], ["Ho", 0.2497, 0.2117, 0.7953], ["O", 0.0378, 0.5365, 0.6488], ["Ti", 0.8475, 0.8184, 0.6684], ["O", 0.6887, 0.8275, 0.6494], ["O", 0.8168, 0.1646, 0.6439], ["O", 0.0213, 0.3636, 0.6986], ["Ho", 0.3447, 0.8896, 0.682], ["Ho", 0.4709, 0.2382, 0.7414], ["O", 0.18, 0.285, 0.8307], ["Ho", 0.183, 0.4317, 0.8601], ["Ti", 0.4518, 0.0834, 0.8016], ["Ho", 0.6896, 0.0258, 0.8693], ["O", 0.4825, 0.9899, 0.96], ["N", 0.1635, 0.6735, 0.6991], ["Ho", 0.3128, 0.2759, 0.9308], ["Ho", 0.2402, 0.7663, 0.8664], ["O", 0.704, 0.6922, 0.6982], ["N", 0.6639, 0.3201, 0.649], ["Ho", 0.5141, 0.6962, 0.6782], ["Ti", 0.7258, 0.1223, 0.7846], ["Ho", 0.861, 0.8996, 0.7832], ["Ti", 0.6633, 0.1648, 0.6598], ["O", 0.6588, 0.8305, 0.9609], ["Ti", 0.0689, 0.9766, 0.8863], ["Ti", 0.1653, 0.8881, 0.804], ["Ho", 0.8777, 0.4296, 0.8715], ["Ho", 0.441, 0.1942, 0.8717], ["N", 0.824, 0.1842, 0.7478], ["N", 0.6862, 0.925, 0.7591], ["Ti", 0.0147, 0.6783, 0.6694], ["O", 0.2426, 0.2229, 0.7471], ["O", 0.9912, 0.8208, 0.6944], ["O", 0.9409, 0.533, 0.7541], ["N", 0.0233, 0.9153, 0.818], ["O", 0.3025, 0.9457, 0.8342], ["O", 0.4303, 0.1279, 0.9174], ["Ho", 0.9621, 0.1344, 0.8325], ["O", 0.2918, 0.1164, 0.9624], ["O", 0.1768, 0.3556, 0.6493], ["O", 0.1701, 0.8324, 0.9625], ["O", 0.0138, 0.1245, 0.7833], ["O", 0.3175, 0.5212, 0.6983], ["O", 0.7375, 0.98, 0.8204], ["O", 0.9771, 0.8504, 0.7527], ["O", 0.4421, 0.3689, 0.7032], ["O", 0.8614, 0.2606, 0.808], ["O", 0.6577, 0.2114, 0.8786], ["O", 0.3342, 0.6573, 0.9597], ["Ti", 0.1683, 0.5297, 0.6789], ["O", 0.1621, 0.1919, 0.6949], ["Ho", 0.3743, 0.4795, 0.7438], ["Ho", 0.4975, 0.8043, 0.9288], ["N", 0.8102, 0.523, 0.8336], ["O", 0.8421, 0.6872, 0.958], ["O", 0.3352, 0.2084, 0.6489], ["O", 0.4705, 0.445, 0.9594], ["O", 0.6702, 0.4193, 0.7269], ["Ho", 0.8322, 0.3605, 0.7223], ["Ho", 0.8503, 0.6568, 0.7301], ["Ho", 0.6433, 0.1765, 0.9276], ["O", 0.9726, 0.9879, 0.648], ["O", 0.7074, 0.7105, 0.8086], ["O", 0.0308, 0.9264, 0.924], ["O", 0.6822, 0.1529, 0.699], ["N", 0.6252, 0.6902, 0.9057], ["N", 0.6056, 0.197, 0.7771], ["Ho", 0.0196, 0.6953, 0.9268], ["O", 0.3395, 0.0326, 0.7137], ["N", 0.6879, 0.007, 0.9158], ["Ti", 0.4871, 0.5432, 0.8844], ["O", 0.8286, 0.5267, 0.9062], ["Ho", 0.046, 0.2331, 0.7409], ["Ti", 0.323, 0.9739, 0.9424], ["Ti", 0.7299, 0.0302, 0.7234], ["O", 0.1706, 0.8344, 0.6496], ["O", 0.4508, 0.2344, 0.8248], ["O", 0.0558, 0.8018, 0.8761], ["O", 0.5072, 0.3904, 0.8967]]}, "structure_after_r2scan": {"lattice_angstrom": [[9.567, 5.524, 0.0], [-9.567, 5.524, 0.0], [0.0, 0.0, 46.12]], "sites_fractional": [["Ga", 0.0043, 0.5053, 0.6089], ["Ga", 0.1686, 0.837, 0.6095], ["Ga", 0.9994, 0.9993, 0.6082], ["Ga", 0.1705, 0.3395, 0.6086], ["Ga", 0.3341, 0.6708, 0.6112], ["Ga", 0.3354, 0.1741, 0.6097], ["Ga", 0.5008, 0.5034, 0.6107], ["Ga", 0.6711, 0.8357, 0.6095], ["Ga", 0.4979, 0.0, 0.607], ["Ga", 0.6673, 0.3367, 0.609], ["Ga", 0.8357, 0.6683, 0.6077], ["Ga", 0.832, 0.168, 0.6044], ["N", 0.1712, 0.6719, 0.5948], ["N", 0.333, 0.0055, 0.5953], ["N", 0.1658, 0.1694, 0.5953], ["N", 0.3361, 0.5058, 0.5956], ["N", 0.5021, 0.834, 0.5956], ["N", 0.5013, 0.3388, 0.5949], ["N", 0.667, 0.6674, 0.5949], ["N", 0.8337, 0.0005, 0.5937], ["N", 0.6638, 0.1677, 0.5933], ["N", 0.8365, 0.5012, 0.5945], ["N", 0.0034, 0.8363, 0.5942], ["N", 0.0028, 0.3379, 0.5947], ["Ga", 0.1679, 0.6677, 0.5526], ["Ga", 0.3327, 0.0009, 0.5526], ["Ga", 0.1666, 0.167, 0.5526], ["Ga", 0.3345, 0.5015, 0.5529], ["Ga", 0.5002, 0.8326, 0.5528], ["Ga", 0.5002, 0.3345, 0.5527], ["Ga", 0.6662, 0.6662, 0.5526], ["Ga", 0.8331, 0.9989, 0.5517], ["Ga", 0.6655, 0.1671, 0.5515], ["Ga", 0.8338, 0.5, 0.5523], ["Ga", 0.0008, 0.8337, 0.5522], ["Ga", 0.0014, 0.335, 0.5521], ["N", 0.0, 0.5, 0.5382], ["N", 0.1667, 0.8333, 0.5382], ["N", 0.0, 0.0, 0.5382], ["N", 0.1667, 0.3333, 0.5382], ["N", 0.3333, 0.6667, 0.5382], ["N", 0.3333, 0.1667, 0.5382], ["N", 0.5, 0.5, 0.5382], ["N", 0.6667, 0.8333, 0.5382], ["N", 0.5, 0.0, 0.5382], ["N", 0.6667, 0.3333, 0.5382], ["N", 0.8333, 0.6667, 0.5382], ["N", 0.8333, 0.1667, 0.5382], ["Ga", 0.0, 0.5, 0.4957], ["Ga", 0.1667, 0.8333, 0.4957], ["Ga", 0.0, 0.0, 0.4957], ["Ga", 0.1667, 0.3333, 0.4957], ["Ga", 0.3333, 0.6667, 0.4957], ["Ga", 0.3333, 0.1667, 0.4957], ["Ga", 0.5, 0.5, 0.4957], ["Ga", 0.6667, 0.8333, 0.4957], ["Ga", 0.5, 0.0, 0.4957], ["Ga", 0.6667, 0.3333, 0.4957], ["Ga", 0.8333, 0.6667, 0.4957], ["Ga", 0.8333, 0.1667, 0.4957], ["N", 0.1667, 0.6667, 0.4819], ["N", 0.3333, 1.0, 0.4819], ["N", 0.1667, 0.1667, 0.4819], ["N", 0.3333, 0.5, 0.4819], ["N", 0.5, 0.8333, 0.4819], ["N", 0.5, 0.3333, 0.4819], ["N", 0.6667, 0.6667, 0.4819], ["N", 0.8333, 1.0, 0.4819], ["N", 0.6667, 0.1667, 0.4819], ["N", 0.8333, 0.5, 0.4819], ["N", 0.0, 0.8333, 0.4819], ["N", 1.0, 0.3333, 0.4819], ["Ga", 0.1667, 0.6667, 0.4394], ["Ga", 0.3333, 1.0, 0.4394], ["Ga", 0.1667, 0.1667, 0.4394], ["Ga", 0.3333, 0.5, 0.4394], ["Ga", 0.5, 0.8333, 0.4394], ["Ga", 0.5, 0.3333, 0.4394], ["Ga", 0.6667, 0.6667, 0.4394], ["Ga", 0.8333, 1.0, 0.4394], ["Ga", 0.6667, 0.1667, 0.4394], ["Ga", 0.8333, 0.5, 0.4394], ["Ga", 0.0, 0.8333, 0.4394], ["Ga", 1.0, 0.3333, 0.4394], ["N", 0.0, 0.5, 0.4255], ["N", 0.1667, 0.8333, 0.4255], ["N", 0.0, 0.0, 0.4255], ["N", 0.1667, 0.3333, 0.4255], ["N", 0.3333, 0.6667, 0.4255], ["N", 0.3333, 0.1667, 0.4255], ["N", 0.5, 0.5, 0.4255], ["N", 0.6667, 0.8333, 0.4255], ["N", 0.5, 0.0, 0.4255], ["N", 0.6667, 0.3333, 0.4255], ["N", 0.8333, 0.6667, 0.4255], ["N", 0.8333, 0.1667, 0.4255], ["Ga", 0.0, 0.5, 0.3831], ["Ga", 0.1667, 0.8333, 0.3831], ["Ga", 0.0, 0.0, 0.3831], ["Ga", 0.1667, 0.3333, 0.3831], ["Ga", 0.3333, 0.6667, 0.3831], ["Ga", 0.3333, 0.1667, 0.3831], ["Ga", 0.5, 0.5, 0.3831], ["Ga", 0.6667, 0.8333, 0.3831], ["Ga", 0.5, 0.0, 0.3831], ["Ga", 0.6667, 0.3333, 0.3831], ["Ga", 0.8333, 0.6667, 0.3831], ["Ga", 0.8333, 0.1667, 0.3831], ["N", 0.1667, 0.6667, 0.3692], ["N", 0.3333, 1.0, 0.3692], ["N", 0.1667, 0.1667, 0.3692], ["N", 0.3333, 0.5, 0.3692], ["N", 0.5, 0.8333, 0.3692], ["N", 0.5, 0.3333, 0.3692], ["N", 0.6667, 0.6667, 0.3692], ["N", 0.8333, 1.0, 0.3692], ["N", 0.6667, 0.1667, 0.3692], ["N", 0.8333, 0.5, 0.3692], ["N", 0.0, 0.8333, 0.3692], ["N", 1.0, 0.3333, 0.3692], ["H", 0.3333, 1.0, 0.3471], ["H", 0.1667, 0.1667, 0.3471], ["H", 0.3333, 0.5, 0.3471], ["H", 0.5, 0.8333, 0.3471], ["H", 0.6667, 0.6667, 0.3471], ["H", 0.6667, 0.1667, 0.3471], ["H", 0.8333, 0.5, 0.3471], ["H", 0.0, 0.8333, 0.3471], ["H", 1.0, 0.3333, 0.3471], ["Ga", 0.9984, 0.5047, 0.9974], ["Ga", 0.167, 0.8303, 0.0005], ["Ga", 0.003, 0.9985, 0.0064], ["Ga", 0.1665, 0.3302, 0.997], ["Ga", 0.332, 0.664, 0.9988], ["Ga", 0.3321, 0.1605, 0.9998], ["Ga", 0.4922, 0.4899, 0.9977], ["Ga", 0.6608, 0.8256, 0.9986], ["Ga", 0.4971, 0.9944, 0.0001], ["Ga", 0.6658, 0.335, 0.9977], ["Ga", 0.8316, 0.6658, 0.9974], ["Ga", 0.8335, 0.1662, 0.0065], ["N", 0.1662, 0.6642, 0.0141], ["N", 0.3336, 0.9965, 0.0148], ["N", 0.1669, 0.1672, 0.0141], ["N", 0.3298, 0.4954, 0.0131], ["N", 0.4988, 0.8307, 0.0139], ["N", 0.4977, 0.3271, 0.0138], ["N", 0.6623, 0.6602, 0.0126], ["N", 0.833, 0.997, 0.0136], ["N", 0.665, 0.1645, 0.0129], ["N", 0.8323, 0.5003, 0.0131], ["N", 0.9983, 0.8302, 0.014], ["N", 0.0009, 0.3347, 0.0125], ["Ga", 0.1671, 0.6661, 0.0558], ["Ga", 0.3333, 0.9997, 0.0564], ["Ga", 0.1689, 0.1692, 0.0567], ["Ga", 0.3338, 0.5, 0.0553], ["Ga", 0.499, 0.8324, 0.0559], ["Ga", 0.5001, 0.3333, 0.0556], ["Ga", 0.6657, 0.6645, 0.055], ["Ga", 0.8317, 0.9979, 0.0574], ["Ga", 0.6641, 0.1669, 0.0564], ["Ga", 0.8334, 0.5002, 0.0552], ["Ga", 0.9995, 0.8304, 0.0567], ["Ga", 0.003, 0.3366, 0.0559], ["N", 0.0, 0.5, 0.0702], ["N", 0.1667, 0.8333, 0.0702], ["N", 0.0, 0.0, 0.0702], ["N", 0.1667, 0.3333, 0.0702], ["N", 0.3333, 0.6667, 0.0702], ["N", 0.3333, 0.1667, 0.0702], ["N", 0.5, 0.5, 0.0702], ["N", 0.6667, 0.8333, 0.0702], ["N", 0.5, 0.0, 0.0702], ["N", 0.6667, 0.3333, 0.0702], ["N", 0.8333, 0.6667, 0.0702], ["N", 0.8333, 0.1667, 0.0702], ["Ga", 0.0, 0.5, 0.1126], ["Ga", 0.1667, 0.8333, 0.1126], ["Ga", 0.0, 0.0, 0.1126], ["Ga", 0.1667, 0.3333, 0.1126], ["Ga", 0.3333, 0.6667, 0.1126], ["Ga", 0.3333, 0.1667, 0.1126], ["Ga", 0.5, 0.5, 0.1126], ["Ga", 0.6667, 0.8333, 0.1126], ["Ga", 0.5, 0.0, 0.1126], ["Ga", 0.6667, 0.3333, 0.1126], ["Ga", 0.8333, 0.6667, 0.1126], ["Ga", 0.8333, 0.1667, 0.1126], ["N", 0.1667, 0.6667, 0.1265], ["N", 0.3333, 1.0, 0.1265], ["N", 0.1667, 0.1667, 0.1265], ["N", 0.3333, 0.5, 0.1265], ["N", 0.5, 0.8333, 0.1265], ["N", 0.5, 0.3333, 0.1265], ["N", 0.6667, 0.6667, 0.1265], ["N", 0.8333, 1.0, 0.1265], ["N", 0.6667, 0.1667, 0.1265], ["N", 0.8333, 0.5, 0.1265], ["N", 0.0, 0.8333, 0.1265], ["N", 1.0, 0.3333, 0.1265], ["Ga", 0.1667, 0.6667, 0.1689], ["Ga", 0.3333, 1.0, 0.1689], ["Ga", 0.1667, 0.1667, 0.1689], ["Ga", 0.3333, 0.5, 0.1689], ["Ga", 0.5, 0.8333, 0.1689], ["Ga", 0.5, 0.3333, 0.1689], ["Ga", 0.6667, 0.6667, 0.1689], ["Ga", 0.8333, 1.0, 0.1689], ["Ga", 0.6667, 0.1667, 0.1689], ["Ga", 0.8333, 0.5, 0.1689], ["Ga", 0.0, 0.8333, 0.1689], ["Ga", 1.0, 0.3333, 0.1689], ["N", 0.0, 0.5, 0.1828], ["N", 0.1667, 0.8333, 0.1828], ["N", 0.0, 0.0, 0.1828], ["N", 0.1667, 0.3333, 0.1828], ["N", 0.3333, 0.6667, 0.1828], ["N", 0.3333, 0.1667, 0.1828], ["N", 0.5, 0.5, 0.1828], ["N", 0.6667, 0.8333, 0.1828], ["N", 0.5, 0.0, 0.1828], ["N", 0.6667, 0.3333, 0.1828], ["N", 0.8333, 0.6667, 0.1828], ["N", 0.8333, 0.1667, 0.1828], ["Ga", 0.0, 0.5, 0.2253], ["Ga", 0.1667, 0.8333, 0.2253], ["Ga", 0.0, 0.0, 0.2253], ["Ga", 0.1667, 0.3333, 0.2253], ["Ga", 0.3333, 0.6667, 0.2253], ["Ga", 0.3333, 0.1667, 0.2253], ["Ga", 0.5, 0.5, 0.2253], ["Ga", 0.6667, 0.8333, 0.2253], ["Ga", 0.5, 0.0, 0.2253], ["Ga", 0.6667, 0.3333, 0.2253], ["Ga", 0.8333, 0.6667, 0.2253], ["Ga", 0.8333, 0.1667, 0.2253], ["N", 0.1667, 0.6667, 0.2391], ["N", 0.3333, 1.0, 0.2391], ["N", 0.1667, 0.1667, 0.2391], ["N", 0.3333, 0.5, 0.2391], ["N", 0.5, 0.8333, 0.2391], ["N", 0.5, 0.3333, 0.2391], ["N", 0.6667, 0.6667, 0.2391], ["N", 0.8333, 1.0, 0.2391], ["N", 0.6667, 0.1667, 0.2391], ["N", 0.8333, 0.5, 0.2391], ["N", 0.0, 0.8333, 0.2391], ["N", 1.0, 0.3333, 0.2391], ["H", 0.3333, 1.0, 0.2612], ["H", 0.1667, 0.1667, 0.2612], ["H", 0.3333, 0.5, 0.2612], ["H", 0.5, 0.8333, 0.2612], ["H", 0.6667, 0.6667, 0.2612], ["H", 0.6667, 0.1667, 0.2612], ["H", 0.8333, 0.5, 0.2612], ["H", 0.0, 0.8333, 0.2612], ["H", 1.0, 0.3333, 0.2612], ["Ti", 0.4964, 0.8519, 0.7559], ["O", 0.5011, 0.0043, 0.6478], ["O", 0.9567, 0.2768, 0.8661], ["Ho", 0.8631, 0.7494, 0.8454], ["N", 0.2968, 0.039, 0.7786], ["O", 0.6718, 0.3373, 0.9586], ["O", 0.1652, 0.4365, 0.7561], ["O", 0.1081, 0.5609, 0.84], ["Ho", 0.1707, 0.4997, 0.935], ["O", 0.4615, 0.3935, 0.7755], ["Ho", 0.6667, 0.5217, 0.9333], ["N", 0.9069, 0.9626, 0.8735], ["Ho", 0.5909, 0.4754, 0.8148], ["O", 0.1583, 0.3143, 0.9572], ["Ho", 0.1411, 0.0094, 0.7225], ["O", 0.1004, 0.5706, 0.8976], ["Ho", 0.8078, 0.8954, 0.921], ["O", 0.306, 0.847, 0.9126], ["O", 0.3024, 0.4701, 0.9013], ["Ho", 0.9858, 0.1748, 0.6702], ["O", 0.3399, 0.6801, 0.652], ["N", 0.414, 0.6755, 0.7669], ["O", 0.1328, 0.7134, 0.7887], ["O", 0.5005, 0.9364, 0.7942], ["N", 0.8508, 0.6766, 0.6485], ["Ti", 0.3148, 0.3231, 0.6734], ["Ho", 0.1704, 0.6274, 0.7492], ["O", 0.8755, 0.5427, 0.6937], ["N", 0.4748, 0.5532, 0.8446], ["O", 0.8847, 0.0352, 0.7081], ["O", 0.232, 0.1516, 0.888], ["O", 0.4919, 0.5048, 0.6517], ["Ho", 0.538, 0.7659, 0.8182], ["Ho", 0.9531, 0.4972, 0.8033], ["Ho", 0.6502, 0.473, 0.6791], ["O", 0.5085, 0.8632, 0.712], ["O", 0.4765, 0.8373, 0.8599], ["O", 0.0147, 0.5234, 0.9584], ["Ho", 0.2483, 0.2097, 0.7951], ["O", 0.0373, 0.5357, 0.6489], ["Ti", 0.8465, 0.8162, 0.6686], ["O", 0.6857, 0.8236, 0.6497], ["O", 0.8158, 0.1629, 0.6444], ["O", 0.0188, 0.3615, 0.6985], ["Ho", 0.3456, 0.8887, 0.6824], ["Ho", 0.4705, 0.2381, 0.7416], ["O", 0.1793, 0.2834, 0.8309], ["Ho", 0.1786, 0.4294, 0.8597], ["Ti", 0.4494, 0.0803, 0.8014], ["Ho", 0.6809, 0.0321, 0.8671], ["O", 0.4859, 0.9932, 0.9592], ["N", 0.1641, 0.6721, 0.699], ["Ho", 0.3131, 0.2788, 0.9303], ["Ho", 0.2397, 0.7664, 0.8658], ["O", 0.7046, 0.6902, 0.6982], ["N", 0.6636, 0.3204, 0.6495], ["Ho", 0.513, 0.6938, 0.6789], ["Ti", 0.7252, 0.1234, 0.7842], ["Ho", 0.864, 0.901, 0.7827], ["Ti", 0.6627, 0.1644, 0.6604], ["O", 0.668, 0.8457, 0.9603], ["Ti", 0.0698, 0.9743, 0.8863], ["Ti", 0.163, 0.8838, 0.8026], ["Ho", 0.8807, 0.4353, 0.8704], ["Ho", 0.4429, 0.2067, 0.8714], ["N", 0.8249, 0.1848, 0.7476], ["N", 0.6869, 0.9237, 0.7589], ["Ti", 0.0167, 0.6778, 0.6703], ["O", 0.2423, 0.2216, 0.7471], ["O", 0.9919, 0.8195, 0.6944], ["O", 0.941, 0.531, 0.7537], ["N", 0.0225, 0.911, 0.8169], ["O", 0.2968, 0.9389, 0.8329], ["O", 0.4333, 0.1287, 0.9162], ["Ho", 0.9605, 0.1349, 0.8323], ["O", 0.2942, 0.1197, 0.9615], ["O", 0.1735, 0.3531, 0.6494], ["O", 0.1719, 0.8336, 0.9613], ["O", 0.0147, 0.1252, 0.7834], ["O", 0.3166, 0.5161, 0.698], ["O", 0.7376, 0.9799, 0.8206], ["O", 0.978, 0.8526, 0.752], ["O", 0.4418, 0.3671, 0.7035], ["O", 0.8611, 0.2612, 0.8077], ["O", 0.6566, 0.2181, 0.8774], ["O", 0.3398, 0.6621, 0.9593], ["Ti", 0.1667, 0.5261, 0.6789], ["O", 0.1608, 0.1913, 0.6951], ["Ho", 0.3719, 0.4741, 0.7436], ["Ho", 0.503, 0.8121, 0.9284], ["N", 0.8113, 0.5257, 0.8326], ["O", 0.8422, 0.6808, 0.958], ["O", 0.3326, 0.2082, 0.6489], ["O", 0.4718, 0.446, 0.9592], ["O", 0.6706, 0.42, 0.7269], ["Ho", 0.8311, 0.3604, 0.7223], ["Ho", 0.8523, 0.6569, 0.73], ["Ho", 0.6463, 0.1837, 0.9254], ["O", 0.9705, 0.9876, 0.6482], ["O", 0.7088, 0.7124, 0.8079], ["O", 0.0221, 0.9196, 0.9236], ["O", 0.6788, 0.1532, 0.6995], ["N", 0.6229, 0.6924, 0.9066], ["N", 0.6028, 0.1938, 0.7764], ["Ho", 0.0164, 0.6933, 0.9261], ["O", 0.3381, 0.0313, 0.7134], ["N", 0.6874, 0.0127, 0.9134], ["Ti", 0.4862, 0.5468, 0.8844], ["O", 0.8259, 0.5211, 0.9064], ["Ho", 0.0457, 0.2308, 0.7407], ["Ti", 0.3268, 0.9751, 0.9408], ["Ti", 0.7304, 0.0306, 0.7236], ["O", 0.1724, 0.8331, 0.6497], ["O", 0.4503, 0.2339, 0.8245], ["O", 0.0556, 0.7985, 0.876], ["O", 0.5051, 0.3937, 0.8975]]}, "definitions": "The barrier for holes is the channel's valence edge less the insulator's, and that for electrons is the insulator's conduction edge less the channel's. By our own rule, the glass's valence edge passes over one filled level for every 20 anions, which in oxides usually puts it 0.2 to 0.7 eV under the highest, and with nitrogen can put it further. Its conduction edge passes over up to as many empty levels that are spread over fewer than ten atoms.", "run_times": ["r²SCAN and HSE06 on the channel's crystal in our DFT code (4 atoms): 11 s on 16 vCPUs (Intel Xeon).", "melt, quench and vibrations of the glass with PET-MAD, 6 runs (100 atoms): 1,833 to 1,997 s each on 4 vCPUs (AMD EPYC).", "r²SCAN relaxation of the glass in our DFT code, 6 runs (100 atoms): 248 to 917 s each on 16 vCPUs (AMD EPYC, Intel Xeon).", "levels of the glass in our DFT code, once with HSE06 and twice with dielectric-dependent PBE0, 6 runs (100 atoms): 270 to 608 s each on 16 vCPUs (AMD EPYC, Intel Xeon).", "melt and quench of the insulator on the channel with PET-MAD, 10 runs (284 atoms): 1,240 to 1,895 s each on 16 vCPUs (AMD EPYC).", "r²SCAN relaxation of the stack in our DFT code, 10 runs (374 atoms): 400 to 1,281 s each on 16 vCPUs (AMD EPYC, Intel Xeon)."]}